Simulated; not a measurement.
{"formula": "FeS2", "space_group": "Pa-3", "property": "permittivity and refractive index", "units": {}, "notes": ["The starting structure is a measured one from the Crystallography Open Database, with 12 atoms in the primitive cell.", "The ground states with a U are in PBE+U (U = 3.5 eV on Fe).", "Each ground state has the lowest of a few collinear magnetic orders, which needn't be the real crystal's.", "A method without structure_from relaxed the crystal itself. Its time sums all of its runs on this crystal, with any search of magnetic orders. A method with structure_from starts from that ground state, whose runs its time leaves out, and so does one with relaxed_again_from, which then relaxes the crystal by its own method. Runs on elements and free atoms, which many crystals share, are mostly left out too. Machines differ, so like runs' times can differ severalfold. K-points are counted before symmetry."], "notes_on_several_methods": [{"methods": ["B3LYP", "HSE06, on the structure from HSE06", "HSE06+D3", "HSEsol", "PBE0", "r²SCAN0", "r²SCANh"], "note": "The force constants come from a coarser k-mesh than usual, and are corrected by the change that r²SCAN shows between the two."}], "calculated": {"GGAs": [{"method": "BLYP", "program": "dft", "structure_from": "BLYP", "calculation": "the dielectric response", "qualified_as": {"refractive index": "of the electrons alone, at long wavelengths", "birefringence": "of the electrons alone, at long wavelengths; in size"}, "caution": "Some of these results are doubtful; see the notes after them.", "values": {"static permittivity": 25.5, "electronic permittivity": 20.1, "refractive index": 4.48, "birefringence": 0.0}, "vCPU_hours": 2.8, "longest_run": "BLYP DFPT Γ-point phonons, permittivity and Born charges with their ground state (12 atoms, 250 k-points, 360-point k-mesh for the field's response in a reduced basis, 768-point k-mesh for the sum of the electric susceptibility): 10 min on 16 vCPUs (Intel Xeon)", "notes_on_the_results": {"notes": ["In BLYP, whose gaps are usually too narrow, the least direct gap is only 0.65 eV, so the index and the figures that follow from it may be too large."]}}, {"method": "PBE", "program": "dft", "structure_from": "PBE", "calculation": "the dielectric response", "qualified_as": {"refractive index": "of the electrons alone, at long wavelengths", "birefringence": "of the electrons alone, at long wavelengths; in size"}, "caution": "Some of these results are doubtful; see the notes after them.", "values": {"static permittivity": 27.1, "electronic permittivity": 20.4, "refractive index": 4.52, "birefringence": 0.0}, "vCPU_hours": 1.1, "longest_run": "PBE DFPT Γ-point phonons, permittivity and Born charges with their ground state (12 atoms, 250 k-points, 360-point k-mesh for the field's response in a reduced basis): 4.0 min on 16 vCPUs (Intel Xeon)", "notes_on_the_results": {"notes": ["In PBE, whose gaps are usually too narrow, the least direct gap is only 0.44 eV, so the index and the figures that follow from it may be too large."]}}, {"method": "PBEsol", "program": "dft", "structure_from": "PBEsol", "calculation": "the dielectric response", "qualified_as": {"refractive index": "of the electrons alone, at long wavelengths", "birefringence": "of the electrons alone, at long wavelengths; in size"}, "caution": "Some of these results are doubtful; see the notes after them.", "values": {"static permittivity": 28.0, "electronic permittivity": 20.5, "refractive index": 4.52, "birefringence": 0.0}, "vCPU_hours": 1.4, "longest_run": "PBEsol DFPT Γ-point phonons, permittivity and Born charges with their ground state (12 atoms, 250 k-points, 360-point k-mesh for the field's response in a reduced basis, 1,600-point k-mesh for the sum of the electric susceptibility): 5.2 min on 16 vCPUs (Intel Xeon)", "notes_on_the_results": {"notes": ["In PBEsol, whose gaps are usually too narrow, the least direct gap is only 0.31 eV, so the index and the figures that follow from it may be too large."]}}, {"method": "PBEsol", "program": "dft", "structure_from": "r²SCAN", "calculation": "the electrons' response", "qualified_as": {"electronic permittivity": "on the structure from r²SCAN", "refractive index": "on the structure from r²SCAN, of the electrons alone, at long wavelengths", "birefringence": "on the structure from r²SCAN, of the electrons alone, at long wavelengths; in size"}, "values": {"electronic permittivity": 21.0, "refractive index": 4.58, "birefringence": 0.0}, "vCPU_hours": 0.22, "longest_run": "PBEsol DFPT permittivity and Born charges with their ground state (12 atoms, 128 k-points, 128-point k-mesh for the field's response in a reduced basis, 768-point k-mesh for the sum of the electric susceptibility): 3.2 min on 4 vCPUs (Intel Xeon)"}, {"method": "revPBE", "program": "dft", "structure_from": "revPBE", "calculation": "the dielectric response", "qualified_as": {"refractive index": "of the electrons alone, at long wavelengths", "birefringence": "of the electrons alone, at long wavelengths; in size"}, "caution": "Some of these results are doubtful; see the notes after them.", "values": {"static permittivity": 26.9, "electronic permittivity": 20.4, "refractive index": 4.52, "birefringence": 0.0}, "vCPU_hours": 0.48, "longest_run": "revPBE DFPT Γ-point phonons, permittivity and Born charges with their ground state (12 atoms, 250 k-points, 360-point k-mesh for the field's response in a reduced basis, 768-point k-mesh for the sum of the electric susceptibility): 1.8 min on 16 vCPUs (Intel Xeon)", "notes_on_the_results": {"notes": ["In revPBE, whose gaps are usually too narrow, the least direct gap is only 0.49 eV, so the index and the figures that follow from it may be too large."]}}, {"method": "RPBE", "program": "dft", "structure_from": "RPBE", "calculation": "the dielectric response", "qualified_as": {"refractive index": "of the electrons alone, at long wavelengths", "birefringence": "of the electrons alone, at long wavelengths; in size"}, "caution": "Some of these results are doubtful; see the notes after them.", "values": {"static permittivity": 26.7, "electronic permittivity": 20.4, "refractive index": 4.52, "birefringence": 0.0}, "vCPU_hours": 1.1, "longest_run": "RPBE DFPT Γ-point phonons, permittivity and Born charges with their ground state (12 atoms, 250 k-points, 360-point k-mesh for the field's response in a reduced basis, 768-point k-mesh for the sum of the electric susceptibility): 4.0 min on 16 vCPUs (Intel Xeon)", "notes_on_the_results": {"notes": ["In RPBE, whose gaps are usually too narrow, the least direct gap is only 0.51 eV, so the index and the figures that follow from it may be too large."]}}], "GGAs with dispersion forces": [{"method": "PBE+D3", "program": "dft", "structure_from": "PBE+D3", "calculation": "the dielectric response", "qualified_as": {"refractive index": "of the electrons alone, at long wavelengths", "birefringence": "of the electrons alone, at long wavelengths; in size"}, "caution": "Some of these results are doubtful; see the notes after them.", "values": {"static permittivity": 26.5, "electronic permittivity": 19.9, "refractive index": 4.46, "birefringence": 0.0}, "vCPU_hours": 1.2, "longest_run": "PBE+D3 DFPT Γ-point phonons, permittivity and Born charges with their ground state (12 atoms, 250 k-points, 360-point k-mesh for the field's response in a reduced basis): 4.3 min on 16 vCPUs (Intel Xeon)", "notes_on_the_results": {"notes": ["In PBE+D3, whose gaps are usually too narrow, the least direct gap is only 0.42 eV, so the index and the figures that follow from it may be too large."]}}, {"method": "revPBE+D3", "program": "dft", "structure_from": "revPBE+D3", "calculation": "the dielectric response", "qualified_as": {"refractive index": "of the electrons alone, at long wavelengths", "birefringence": "of the electrons alone, at long wavelengths; in size"}, "caution": "Some of these results are doubtful; see the notes after them.", "values": {"static permittivity": 25.8, "electronic permittivity": 19.4, "refractive index": 4.41, "birefringence": 0.0}, "vCPU_hours": 0.39, "longest_run": "revPBE+D3 DFPT Γ-point phonons, permittivity and Born charges with their ground state (12 atoms, 250 k-points, 360-point k-mesh for the field's response in a reduced basis, 896-point k-mesh for the sum of the electric susceptibility): 88 s on 16 vCPUs (Intel Xeon)", "notes_on_the_results": {"notes": ["In revPBE+D3, whose gaps are usually too narrow, the least direct gap is only 0.42 eV, so the index and the figures that follow from it may be too large."]}}], "meta-GGAs": [{"method": "r²SCAN", "program": "dft", "structure_from": "r²SCAN", "calculation": "the dielectric response", "qualified_as": {"refractive index": "of the electrons alone, at long wavelengths", "birefringence": "of the electrons alone, at long wavelengths; in size"}, "caution": "Some of these results are doubtful; see the notes after them.", "values": {"static permittivity": 18.5, "electronic permittivity": 15.1, "refractive index": 3.89, "birefringence": 0.0}, "vCPU_hours": 1.1, "longest_run": "r²SCAN DFPT Γ-point phonons, permittivity and Born charges with their ground state (12 atoms, 128 k-points, 128-point k-mesh for the field's response in a reduced basis, 768-point k-mesh for the sum of the electric susceptibility): 4.2 min on 16 vCPUs (Intel Xeon)", "notes_on_the_results": {"notes": ["In r²SCAN, whose gaps are usually too narrow, the least direct gap is only 0.99 eV, so the index and the figures that follow from it may be too large."]}}, {"method": "r²SCAN", "program": "dft", "structure_from": "r²SCAN+rVV10", "calculation": "the dielectric response", "qualified_as": {"refractive index": "of the electrons alone, at long wavelengths", "birefringence": "of the electrons alone, at long wavelengths; in size"}, "caution": "Some of these results are doubtful; see the notes after them.", "values": {"electronic permittivity": 15.1, "refractive index": 3.89, "birefringence": 0.0}, "vCPU_hours": 0.72, "longest_run": "r²SCAN+rVV10 finite-difference Γ-point phonons with their ground state (12 atoms, 128 k-points): 1.8 min on 16 vCPUs (Intel Xeon)", "time_is_shared_with": ["r²SCAN+rVV10"], "notes_on_the_results": {"notes": ["In r²SCAN, whose gaps are usually too narrow, the least direct gap is only 0.94 eV, so the index and the figures that follow from it may be too large."]}}, {"method": "r²SCAN", "program": "dft", "structure_from": "r²SCAN+D4", "calculation": "the dielectric response", "qualified_as": {"refractive index": "of the electrons alone, at long wavelengths", "birefringence": "of the electrons alone, at long wavelengths; in size"}, "caution": "Some of these results are doubtful; see the notes after them.", "values": {"electronic permittivity": 15.1, "refractive index": 3.89, "birefringence": 0.0}, "vCPU_hours": 0.68, "longest_run": "r²SCAN DFPT permittivity and Born charges with their ground state (12 atoms, 128 k-points, 128-point k-mesh for the field's response in a reduced basis, 768-point k-mesh for the sum of the electric susceptibility): 1.8 min on 16 vCPUs (Intel Xeon)", "time_is_shared_with": ["r²SCAN+D4"], "notes_on_the_results": {"notes": ["In r²SCAN, whose gaps are usually too narrow, the least direct gap is only 0.97 eV, so the index and the figures that follow from it may be too large."]}}, {"method": "r²SCAN with independent particles and r²SCAN's gap", "program": "dft", "structure_from": "r²SCAN", "calculation": "an absorption spectrum", "qualified_as": {"refractive index": "at long wavelengths", "birefringence": "at long wavelengths; in size"}, "values": {"electronic permittivity": 15.2, "refractive index": 3.9, "birefringence": 0.0}, "vCPU_hours": 0.24, "longest_run": "r²SCAN single point with independent-particle optics (12 atoms, 250 k-points, 56 empty bands): 3.5 min on 4 vCPUs (Intel Xeon)"}, {"method": "r²SCAN+D3", "program": "dft", "structure_from": "r²SCAN+D3", "calculation": "the dielectric response", "qualified_as": {"refractive index": "of the electrons alone, at long wavelengths", "birefringence": "of the electrons alone, at long wavelengths; in size"}, "caution": "Some of these results are doubtful; see the notes after them.", "values": {"static permittivity": 18.6, "electronic permittivity": 15.1, "refractive index": 3.89, "birefringence": 0.0}, "vCPU_hours": 1.6, "longest_run": "r²SCAN+D3 DFPT Γ-point phonons, permittivity and Born charges with their ground state (12 atoms, 128 k-points, 128-point k-mesh for the field's response in a reduced basis, 768-point k-mesh for the sum of the electric susceptibility): 6.1 min on 16 vCPUs (Intel Xeon)", "notes_on_the_results": {"notes": ["In r²SCAN+D3, whose gaps are usually too narrow, the least direct gap is only 0.96 eV, so the index and the figures that follow from it may be too large."]}}, {"method": "r²SCAN+D4", "program": "dft", "structure_from": "r²SCAN+D4", "calculation": "the dielectric response", "caution": "Some of these results are doubtful; see the notes after them.", "values": {"static permittivity": 18.6}, "vCPU_hours": 0.68, "longest_run": "r²SCAN DFPT permittivity and Born charges with their ground state (12 atoms, 128 k-points, 128-point k-mesh for the field's response in a reduced basis, 768-point k-mesh for the sum of the electric susceptibility): 1.8 min on 16 vCPUs (Intel Xeon)", "time_is_shared_with": ["r²SCAN"], "notes_on_the_results": {"notes": ["In r²SCAN, whose gaps are usually too narrow, the least direct gap is only 0.97 eV, so the index and the figures that follow from it may be too large."]}}, {"method": "r²SCAN+rVV10", "program": "dft", "structure_from": "r²SCAN+rVV10", "calculation": "the dielectric response", "caution": "Some of these results are doubtful; see the notes after them.", "values": {"static permittivity": 18.6}, "vCPU_hours": 0.72, "longest_run": "r²SCAN+rVV10 finite-difference Γ-point phonons with their ground state (12 atoms, 128 k-points): 1.8 min on 16 vCPUs (Intel Xeon)", "time_is_shared_with": ["r²SCAN"], "notes_on_the_results": {"notes": ["In r²SCAN, whose gaps are usually too narrow, the least direct gap is only 0.94 eV, so the index and the figures that follow from it may be too large."]}}], "functionals with a Hubbard U": [{"method": "PBE+U", "program": "dft", "structure_from": "PBE+U", "calculation": "the dielectric response", "magnetic_order_of_its_ground_state": "antiferromagnetic", "qualified_as": {"refractive index": "of the electrons alone, at long wavelengths", "birefringence": "of the electrons alone, at long wavelengths; in size"}, "caution": "Some of these results are doubtful; see the notes after them.", "values": {"static permittivity": 13.0, "electronic permittivity": 9.1, "refractive index": 3.02, "birefringence": 0.122}, "vCPU_hours": 4.8, "longest_run": "PBE+U DFPT Γ-point phonons, permittivity and Born charges with their ground state (12 atoms, 200 k-points, 800-point k-mesh for the field's response in a reduced basis, spin-polarised): 18 min on 16 vCPUs (AMD EPYC)", "notes_on_the_results": {"notes": ["In PBE+U, whose gaps are usually too narrow, the least direct gap is only 0.59 eV, so the index and the figures that follow from it may be too large."]}}], "hybrid functionals": [{"method": "B3LYP", "program": "dft", "structure_from": "B3LYP", "calculation": "the dielectric response", "qualified_as": {"refractive index": "of the electrons alone, at long wavelengths", "birefringence": "of the electrons alone, at long wavelengths; in size"}, "values": {"static permittivity": 9.87, "electronic permittivity": 9.41, "refractive index": 3.07, "birefringence": 0.0}, "vCPU_hours": 4.1, "longest_run": "B3LYP DFPT Γ-point phonons with their ground state (12 atoms, 32 k-points): 7.1 min on 16 vCPUs (Intel Xeon)"}, {"method": "HSE06", "program": "dft", "structure_from": "HSE06", "calculation": "the dielectric response", "qualified_as": {"refractive index": "of the electrons alone, at long wavelengths", "birefringence": "of the electrons alone, at long wavelengths; in size"}, "values": {"static permittivity": 10.4, "electronic permittivity": 9.58, "refractive index": 3.1, "birefringence": 0.0}, "vCPU_hours": 5.4, "longest_run": "HSE06 DFPT Γ-point phonons with their ground state (12 atoms, 54 k-points): 12 min on 16 vCPUs (Intel Xeon)"}, {"method": "HSE06", "program": "dft", "structure_from": "r²SCAN", "calculation": "the electrons' response", "qualified_as": {"electronic permittivity": "on the structure from r²SCAN", "refractive index": "on the structure from r²SCAN, of the electrons alone, at long wavelengths", "birefringence": "on the structure from r²SCAN, of the electrons alone, at long wavelengths; in size"}, "values": {"electronic permittivity": 9.97, "refractive index": 3.16, "birefringence": 0.0}, "vCPU_hours": 0.36, "longest_run": "HSE06 DFPT permittivity and Born charges with their ground state (12 atoms, 54 k-points): 66 s on 16 vCPUs (Intel Xeon)"}, {"method": "HSE06+D3", "program": "dft", "structure_from": "HSE06+D3", "calculation": "the dielectric response", "qualified_as": {"refractive index": "of the electrons alone, at long wavelengths", "birefringence": "of the electrons alone, at long wavelengths; in size"}, "values": {"static permittivity": 10.9, "electronic permittivity": 9.89, "refractive index": 3.15, "birefringence": 0.0}, "vCPU_hours": 3.0, "longest_run": "HSE06+D3 DFPT Γ-point phonons with their ground state (12 atoms, 54 k-points): 6.2 min on 16 vCPUs (Intel Xeon)"}, {"method": "HSEsol", "program": "dft", "structure_from": "HSEsol", "calculation": "the dielectric response", "qualified_as": {"refractive index": "of the electrons alone, at long wavelengths", "birefringence": "of the electrons alone, at long wavelengths; in size"}, "values": {"static permittivity": 11.4, "electronic permittivity": 10.2, "refractive index": 3.19, "birefringence": 0.0}, "vCPU_hours": 3.6, "longest_run": "HSEsol DFPT Γ-point phonons with their ground state (12 atoms, 54 k-points): 8.9 min on 16 vCPUs (Intel Xeon)"}, {"method": "PBE0", "program": "dft", "structure_from": "PBE0", "calculation": "the dielectric response", "qualified_as": {"refractive index": "of the electrons alone, at long wavelengths", "birefringence": "of the electrons alone, at long wavelengths; in size"}, "values": {"static permittivity": 10.1, "electronic permittivity": 9.38, "refractive index": 3.06, "birefringence": 0.0}, "vCPU_hours": 2.0, "longest_run": "PBE0 DFPT Γ-point phonons with their ground state (12 atoms, 54 k-points): 4.1 min on 16 vCPUs (Intel Xeon)"}, {"method": "r²SCAN with independent particles and HSE06's gap", "program": "dft", "structure_from": "r²SCAN", "calculation": "an absorption spectrum", "values": {"electronic permittivity": 11.8}, "vCPU_hours": 0.45, "longest_run": "r²SCAN single point with independent-particle optics (12 atoms, 250 k-points, 56 empty bands): 98 s on 4 vCPUs (Intel Xeon)", "time_is_shared_with": ["r²SCAN with independent particles and HSE06's gap, at 589 nm", "r²SCAN with independent particles and HSE06's gap, at long wavelengths"]}, {"method": "r²SCAN with independent particles and HSE06's gap, at 589 nm", "program": "dft", "structure_from": "r²SCAN", "calculation": "an absorption spectrum", "qualified_as": {"birefringence": "in size"}, "values": {"refractive index": 3.78, "birefringence": 0.0}, "vCPU_hours": 0.45, "longest_run": "r²SCAN single point with independent-particle optics (12 atoms, 250 k-points, 56 empty bands): 98 s on 4 vCPUs (Intel Xeon)", "time_is_shared_with": ["r²SCAN with independent particles and HSE06's gap", "r²SCAN with independent particles and HSE06's gap, at long wavelengths"]}, {"method": "r²SCAN with independent particles and HSE06's gap, at long wavelengths", "program": "dft", "structure_from": "r²SCAN", "calculation": "an absorption spectrum", "qualified_as": {"birefringence": "in size"}, "values": {"refractive index": 3.44, "birefringence": 0.0}, "vCPU_hours": 0.45, "longest_run": "r²SCAN single point with independent-particle optics (12 atoms, 250 k-points, 56 empty bands): 98 s on 4 vCPUs (Intel Xeon)", "time_is_shared_with": ["r²SCAN with independent particles and HSE06's gap", "r²SCAN with independent particles and HSE06's gap, at 589 nm"]}, {"method": "r²SCAN0", "program": "dft", "structure_from": "r²SCAN0", "calculation": "the dielectric response", "qualified_as": {"refractive index": "of the electrons alone, at long wavelengths", "birefringence": "of the electrons alone, at long wavelengths; in size"}, "values": {"static permittivity": 8.44, "electronic permittivity": 8.11, "refractive index": 2.85, "birefringence": 0.0}, "vCPU_hours": 2.2, "longest_run": "r²SCAN0 DFPT Γ-point phonons with their ground state (12 atoms, 54 k-points): 6.0 min on 16 vCPUs (Intel Xeon)"}, {"method": "r²SCANh", "program": "dft", "structure_from": "r²SCANh", "calculation": "the dielectric response", "qualified_as": {"refractive index": "of the electrons alone, at long wavelengths", "birefringence": "of the electrons alone, at long wavelengths; in size"}, "values": {"static permittivity": 12.4, "electronic permittivity": 11.1, "refractive index": 3.33, "birefringence": 0.0}, "vCPU_hours": 3.2, "longest_run": "r²SCANh DFPT Γ-point phonons with their ground state (12 atoms, 54 k-points): 5.3 min on 16 vCPUs (Intel Xeon)"}], "GW and the Bethe–Salpeter equation": [{"method": "r²SCAN with independent particles and G₀W₀'s gap", "program": "dft", "structure_from": "r²SCAN", "calculation": "an absorption spectrum", "qualified_as": {"refractive index": "at long wavelengths", "birefringence": "at long wavelengths; in size"}, "notes": ["A shift to G₀W₀'s gap, with no excitons to draw the absorption back down, tends to make the index and its dispersion too low, most where the gap is wide."], "values": {"electronic permittivity": 14.9, "refractive index": 3.86, "birefringence": 0.0}, "vCPU_hours": 0.64, "longest_run": "G₀W₀@r²SCAN quasiparticle energies with their ground state (12 atoms, 54 k-points, 414 bands, 100 eV screening cutoff): 4.2 min on 4 vCPUs (Intel Xeon)", "notes_on_the_results": {"notes": ["The compact d levels of Fe converge very slowly with the basis in GW, so where they form a band edge, the gap rests on the DFT code's correction for that basis, and may be off by a few tenths of an eV."]}}]}, "without_a_value": [{"methods": ["a repeat of the dielectric response, on r²SCAN"], "why": "It ran, and gave no value of this that we count."}, {"methods": ["the dielectric response, on LDA"], "why": "It ran, and gave no value of this that we count. Its report says: This tool's values are printed only as calculated, and are too unsure to count as results. In LDA the least direct gap is only 0.28 eV, under our limit of 0.3 eV, below which the response to a field may not be converged."}]}